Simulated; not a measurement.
{"material": "amorphous As₄₉Te₃₀Se₂₁", "nominal_atomic_percent": {"As": 49.0, "Se": 21.0, "Te": 30.0}, "how_its_cells_were_made": "A learned potential (a NEP) cooled 6 melts of about 100 atoms (starting temperature 1200 K) at 0.7 K/ps, under 0.3 GPa, and another, PET-MAD, annealed them. VASP, in r²SCAN+rVV10 without spin, then relaxed each glass's atoms and volume at 0 K. The melts were cooled under a load, which was chosen to bring six trial glasses near their measured densities. So fast a quench leaves more disorder than a real glass has, and the composition may really crystallise or unmix.", "cells": 6, "density": {"method": "The volume that VASP's r²SCAN+rVV10 gave after the learned potential's quench.", "known_error": "It was about 4% under the measured density in 32 chalcogenide glasses and films.", "g_per_cm3": 4.96}, "thermal_conductivity": {"method": "Calculated by the harmonic theory of Allen and Feldman, in r²SCAN+rVV10 without spin, by our plane-wave PAW DFT code. That relaxed each cell's atoms again at its volume, to 0.003 eV/Å, and found its force constants by perturbation theory, at 300 eV and Γ. They were interpolated to 4×4×4 wavevectors, with the long-ranged forces of the Born charges. Those forces are left out in cell 4, where the filled and empty levels at that k-point, which may be a defect's, lie within 0.5 eV, and the levels there are smeared by 0.05 eV. A mode's diffusivity sums its couplings to the others by the heat flux, and we gave that sum's delta function a Gaussian's standard deviation of 0.34 to 0.36 meV, which is four spacings of the lower half of the modes. The modes have Bose–Einstein statistics, and the structure is frozen at every temperature. Anharmonicity, the long free paths of sound waves, any electrons' heat and a film's interfaces are left out.", "known_error": "It usually reads low, and it failed its check on changes. For about 35 chalcogenide glasses and films at room temperature, it gave a median of about 0.75 of the measured value, and 0.6 to 1.15 for eight in ten. Most bulk selenides read about 0.7, as did Ge₂Sb₂Te₅, the best-measured film, while one laboratory's films and two Te-rich glasses mostly read high. It followed the changes among bulk Ge–Ga–Se glasses, but among like tellurides it did worse than assuming none. Other temperatures are unchecked, and many such glasses soften or crystallise below 600 K.", "numerical_tests": "In tests on about ten chalcogenide cells, another k-point moved the value at 300 K by up to 4%, and the recommended 500 eV by about 1% at most. Leaving out the Born charges' forces lowered it by 2 to 6%. VASP's force constants, with our own sum, gave 7% more in one cell. Twice the atoms moved GeSe₂'s by −1 ± 3%.", "cautions": ["Some of these results are doubtful; see the notes after them."], "at_300_k_w_per_m_k": 0.13, "its_standard_error_over_the_cells": 0.004, "by_cell_at_300_k_w_per_m_k": {"1": 0.121, "2": 0.137, "3": 0.12, "4": 0.149, "5": 0.127, "6": 0.128}, "thermal_diffusivity_at_300_k_mm2_per_s": 0.1, "by_temperature_w_per_m_k": {"100 K": 0.121, "150 K": 0.126, "200 K": 0.129, "250 K": 0.13, "300 K": 0.13, "400 K": 0.131, "500 K": 0.131, "600 K": 0.131}, "notes_on_the_results": {"cautions": ["In cell 3, some interpolated modes away from Γ are imaginary, and are left out."]}}, "minimum_thermal_conductivity": {"method": "Cahill and Pohl's formula, for comparison, with the speeds of sound from Voigt's averages of VASP's r²SCAN+rVV10 elastic constants. For those a learned potential proposed how the ions follow a strain.", "known_error": "It reads high. For about 35 chalcogenides, the value at 300 K was a median 1.3 times the measured one, and 1.1 to 2.1 for eight in ten. Such cells' Young's moduli average about 14% under the measured ones, so the speeds are probably a little low.", "longitudinal_and_transverse_speeds_km_per_s": [2.22, 1.19], "at_300_k_w_per_m_k": 0.26, "at_high_temperature_w_per_m_k": 0.26}, "thermodynamics": {"method": "Our harmonic sums over the same r²SCAN+rVV10 modes of our DFT code, at constant volume.", "known_error": "They weren't checked against measurements. They leave out anharmonicity, expansion, the glass transition and the configurational entropy.", "heat_capacity_j_per_g_k": {"100 K": 0.201, "150 K": 0.234, "200 K": 0.249, "250 K": 0.257, "300 K": 0.261, "400 K": 0.266, "500 K": 0.268, "600 K": 0.269}, "vibrational_entropy_at_300_k_j_per_k_and_mole_of_atoms": 44.0, "zero_point_energy_mev_per_atom": 23.7}, "vibrations": {"method": "Our sums over the same harmonic r²SCAN+rVV10 modes and Allen–Feldman diffusivities of our DFT code, with the cells pooled. A participation ratio is 1 where all atoms share a mode's energy equally.", "known_error": "They weren't checked against measurements. In four cells of various glasses, VASP's wavenumbers agreed within about 5 cm⁻¹ (root mean square). So small a cell describes the lowest band poorly, and overstates a localised mode's participation ratio.", "columns": ["per cent of the modes", "their mean diffusivity in mm²/s", "per cent of the conductivity at 300 K", "their mean participation ratio at Γ", "per cent of the infrared intensity at Γ, by the Born charges of cells 1, 2, 3, 5 and 6"], "by_wavenumber_per_cm": {"0 to 20": [3.3, 0.429, 14.6, 0.38, 0.6], "20 to 40": [10.5, 0.257, 27.8, 0.44, 2.1], "40 to 60": [12.3, 0.181, 23.1, 0.44, 4.7], "60 to 80": [11.9, 0.126, 15.4, 0.41, 6.4], "80 to 100": [9.5, 0.086, 8.4, 0.37, 5.9], "100 to 120": [6.9, 0.048, 3.4, 0.26, 4.5], "120 to 140": [4.1, 0.017, 0.7, 0.12, 4.4], "140 to 160": [2.5, 0.008, 0.2, 0.07, 6.2], "160 to 180": [4.4, 0.014, 0.6, 0.07, 11.5], "180 to 200": [7.9, 0.023, 1.7, 0.13, 13.0], "200 to 220": [9.4, 0.022, 2.0, 0.15, 19.7], "220 to 240": [8.7, 0.016, 1.3, 0.13, 10.4], "240 to 260": [6.7, 0.012, 0.7, 0.1, 7.5], "260 to 280": [1.7, 0.004, 0.1, 0.05, 2.8], "280 to 300": [0.1, 0.0, 0.0, 0.03, 0.2], "300 to 320": [0.1, 0.0, 0.0, 0.03, 0.0]}}, "dielectric_response": {"method": "Perturbation theory in r²SCAN+rVV10 by our DFT code, on one shifted k-point, with the ions' part from the harmonic modes at Γ. One soft mode can dominate that part in a cell, so these are medians over cells 1, 2, 3, 5 and 6.", "known_error": "These weren't checked against measurements, and defect levels in a quenched cell's gap can inflate them. In 99 chalcogenide cells the electronic constant was a median 6% above that of a method in VASP, and the static one 9%. In cells 1, 2, 3, 5 and 6, the program warned that the k-points may be too few for this response.", "electronic_dielectric_constant": 13.1, "static_dielectric_constant": 20.1, "mean_born_charges_e": {"As": 0.9, "Se": -1.44, "Te": -0.5}}, "run_times": ["r²SCAN+rVV10 relaxation, perturbation theory with a field and Allen–Feldman sums in our DFT code, 5 runs (99 to 101 atoms): 1,036 to 1,357 s each on 16 vCPUs (AMD EPYC).", "r²SCAN+rVV10 relaxation, perturbation theory and Allen–Feldman sums in our DFT code (101 atoms): 1,222 s on 16 vCPUs (AMD EPYC)."]}